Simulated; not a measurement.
{"formula": "LuZrGe4", "space_group": "Amm2", "property": "Bader charges", "method": {"name": "r²SCAN, with Bader's analysis of the density", "program": "our DFT code", "known_error": "In our tests on over 100 crystals, our DFT code's and VASP's mean charges of an element differed by 0.01 e in the median, and by about 0.3 e at most, in perchlorates, where our DFT code's match a calculation with all the electrons."}, "notes": ["Sites are numbered by element in the order of the structure's list, and are given only where an element's atoms differ by 0.05 e or more.", "A Bader charge is not an oxidation state: in a salt it's usually smaller, and in an alloy it also counts how the atoms share the space.", "Our own script averages the atoms' charges, and gives any maximum of the density on a bond between two like atoms of a non-metal or metalloid to those atoms.", "Electrons between the atoms, as in an electride, count as an atom's unless the density has a maximum there."], "structure": {"cell": {"a": 3.791, "b": 3.863, "c": 15.618}, "sites": [["Lu", "2a", 0, 0, 0], ["Zr", "2b", 0.5, 0, 0.2134], ["Ge", "2a", 0, 0, 0.3547], ["Ge", "2a", 0, 0, 0.665], ["Ge", "2b", 0.5, 0, 0.5574], ["Ge", "2b", 0.5, 0, 0.8523]], "relaxed_in": "r²SCAN", "starting_structure": "a calculated one from the Open Quantum Materials Database"}, "values": {"mean_charges_e": {"Lu": 1.57, "Zr": 1.49, "Ge": -0.76}, "charges_of_unlike_sites_e": {"Ge1": -0.61, "Ge2": -0.88, "Ge3": -0.97, "Ge4": -0.6}, "mean_basin_volumes_Å3": {"Lu": 14.6, "Zr": 14.7, "Ge": 21.3}}, "ground_state": {"method": "r²SCAN", "program": "our DFT code", "energy_above_hull_meV_per_atom": 0, "magnetic_order": "none"}, "run_times": {"this_property": ["Our DFT code, r²SCAN single point with Bader charges (6 atoms, 800 k-points): 74 s on 4 vCPUs (Intel Xeon)."]}}